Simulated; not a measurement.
{"formula": "PdAu6Al2", "space_group": "C2/m", "property": "band gap", "method": {"name": "HSE06, without phonons or spin–orbit coupling", "program": "dft", "known_error": "In our tests HSE06 closed several narrow gaps, of up to 0.3 eV, and an optical one of 0.75 eV. A zero can also be false where the real crystal has a lower symmetry."}, "caution": "The crystal's structure or ground state is in some doubt; see the notes after the results.", "structure": {"cell": {"a": 12.209, "b": 3.874, "c": 9.211, "beta": 136}, "sites": [["Pd", "2a", 0, 0, 0], ["Au", "4i", 0.0516, 0, 0.3571], ["Au", "4i", 0.3367, 0, 0.3311], ["Au", "4i", 0.3373, 0, 0.0085], ["Al", "4i", 0.3432, 0, 0.7158]], "relaxed_in": "r²SCAN", "starting_structure": "a calculated one from the Alexandria database"}, "values": {"band_gap_eV": 0.0, "band_gap_with_spin_orbit_eV": null}, "ground_state": {"method": "r²SCAN", "program": "dft", "energy_above_hull_meV_per_atom": 26, "band_gap_eV": 0.0, "band_gap_with_spin_orbit_eV": 0.0, "magnetic_order": "none"}, "notes_on_the_results": {"notes": ["HSE06 with spin–orbit coupling wasn't run, since so plain a metal would have no gap with it either.", "The remaining notes are on the crystal's structure and ground state.", "The crystal's relaxation moved far from the starting structure."]}, "run_times": {"this_property": ["HSE06 single point with band energies (9 atoms, 135 k-points, bands at 11 k-points): 32 s on 16 vCPUs (AMD EPYC)."]}}